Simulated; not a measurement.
{"film": "amorphous In–Zn oxide (In:Zn = 5:1)", "defect": "an oxygen vacancy", "series": "Oxygen vacancies in amorphous In–Zn oxide (In:Zn = 5:1), from site to site", "method": "Plane-wave PAW DFT in our DFT code, at the one k-point (¼, ¼, ¼) and at the film's own fixed lattice. r²SCAN found the structures, with the middle of a smooth cutoff at 330 eV in the searches and then at 540 eV. HSE06, DD-PBE0 and HISS are single points at those structures, at 510 eV. DD-PBE0 has 1/ε∞ = 0.244 of exact exchange, by the film's calculated ε∞, and HISS is a double range-separated hybrid. An even number of electrons was relaxed without spin, and then tested for a lower magnetic state in r²SCAN, but in the hybrids only at saddles with a narrow gap. \"HSE06, relaxed\" is no single point, but has each structure converged again in HSE06. At each charge DFT relaxed starting structures about the site, and for a full shell that stayed there a learned potential proposed more. The lowest form at the site was taken, which needn't be the lowest in the cell. Where hops were searched, it then settled, step by step, into any lower minimum that it reaches with its electrons kept, either over less than 0.2 eV or, if that minimum is no hop away, by a way no higher than its lowest hop. Values are for the settled form unless they say otherwise. A vacancy lies at that O site of the perfect film which is left over when all O are matched to those by the least movement, so it can move while trapped electrons stay on some of the same metals. An ionised one often settles at another site, and its main level then includes that move. Annealing, which wasn't done, would let an ionised one find lower sites and the glass close up further about it, and so raise its levels. A formation energy has the Fermi level at the conduction edge, counts O from ½O₂ and H from ½H₂ at rest, and has Kumagai and Oba's correction for a charge's images. A level (q/q′) is the Fermi level at which those charges tie. Levels are counted from the same method's conduction edge in the perfect cell, with its atoms at rest, so a negative one is in the gap and a positive one in the band. That edge is at Γ, from a 2×2×2 mesh. Electrons that spread over more than a quarter of the atoms are the band's, and give no value. Atoms' shares and charges, lengths and harmonic wavenumbers are r²SCAN's. A free energy adds the ideal gas and three modes for each atom that comes or goes, and no other change in the film's vibrations or edges. To see whether the glass itself had relaxed, each full shell's form was undone, with any missing O put back in the best of up to 25 holes. A form one hop away wasn't, and may include such a gain. It's the end of one of the lowest few hops, and others may end lower. In, Ga and Zn count as bonded to O within 2.65, 2.35 and 2.5 Å, and to H within 2.45, 2.2 and 2.25. A bond to O is broken or made if it passes that by 0.15 Å on both sides. Coordinates are in Å from the O, the vacant site, the H or the middle of two H.", "film's_making": "The film is modelled by 7 cubic, periodic and stoichiometric cells of 174 atoms, with no surface and no hydrogen of their own. A learned potential cooled each from a melt, at 30 K/ps from 1,900 to 700 K, at no pressure. Most compositions were cooled more slowly, but those like this one then tend to crystallise. 1 more of this film's cells was dropped for beginning to crystallise. r²SCAN relaxed the cells to zero pressure, though a cube keeps a shear stress of about 1 GPa, and aged them: it put a vacancy (neutral, and +2) or a proton at each O, or a hydride beside each metal atom, relaxed, undid that and relaxed again, and kept any form that was over 0.04 eV lower with no O–O or metal–metal bond. A wider search can still find lower ones. A sputtered or ALD film isn't made so, and its structure may differ.", "known_errors": "At 34 sites r²SCAN's search was repeated with twice the effort and another seed. Of their 60 forms, 49 kept their energy within 0.05 eV. Seven came out lower, by up to 0.4 eV (about 30% of r²SCAN's gap), and four higher, by up to 0.75. Forms in five compositions were relaxed again in cells eight times as large, in r²SCAN at the lower cutoff and with no new search. Some bare vacancies then gave their electrons to the band, and fell by 0.4 to 1.5 eV (30% of r²SCAN's gap or more), so the small cell can hold forms that a film wouldn't. They were all three neutral ones whose filled level lay within 0.3 eV of the conduction edge, three of 13 from there to 0.7, and seven of nine at +1 within 0.6, but none of 13 deeper forms. With electrons kept at the defect, 39 levels moved by 0.05 eV (root mean square; 4% of that gap), and 81 formation energies by 0.06, but 20 others, in which more than five atoms move over 0.5 Å, by 0.18 (15%). At the same structures, 16 r²SCAN levels differed in VASP by 0.04 eV, and 40 formation energies by 0.07 (root mean squares; 3 and 5% of the gap). From each method's conduction edge, 29 levels lay on average 0.57 eV higher in r²SCAN than in the RPA with G₀W₀'s edge, and 0.40 higher in HSE06 (19 and 14% of G₀W₀'s gap). DD-PBE0's and HISS's differed from the RPA's by 2 and 5% of it (root mean squares), though their gaps are 17% wider. Where the ionised vacancy barely stays at its site, how far it settles depends on the search. ", "lab_check": "We found no measured thermodynamic level or formation energy of this defect in an amorphous film, so those and their trends with composition are unchecked. In crystalline ZnO, each method makes the vacancy deep, with no stable +1 charge, as is observed. Its filled level's depth there was 32% (1.0 eV) less than its absorption peak's energy in HSE06, which misses our bar of 0.8 eV, and 9 to 11% less in DD-PBE0 and HISS. With no bar set, 53 neutral vacancies' filled levels in amorphous InGaZnO₄ were compared with the mean optical depths of states in two sorts of transistor, which were put down to vacancies only by comparison with DFT. On average HSE06's were 17 and 31% too shallow, DD-PBE0's 36 and 13% too deep, and HISS's within 15%. HSE06's gap of amorphous InGaZnO₄ is 21% under measured ones, and DD-PBE0's and HISS's are 8 to 9% over.", "cell": {"atoms": "In60 Zn12 O102", "side_Å": 13.3, "film's_density_g/cm³": 6.63}, "site": "cell 1, site 137 (In3), an O that was chosen at random, apart from its cell's others", "that_O_in_the_perfect_film": {"its_metals_(and_how_many_O_each_has)": "In at 2.06 Å (5 O), In at 2.13 Å (5 O), In at 2.24 Å (6 O)", "Bader_charge_e": -1.3, "electron's_potential_energy_over_the_mean_at_O_eV": 0.32, "atoms_within_3.5_Å_xyz": "O 0.00 0.00 0.00; In -0.64 0.69 1.84; In 1.72 0.24 -1.24; In -2.14 -0.51 -0.45; O 1.05 -1.48 -2.34; O 0.58 -0.85 2.81; O -2.62 1.21 0.83; O 1.24 -2.63 0.78; O -2.40 -1.27 1.52; In 0.22 -2.95 -1.01; O -2.02 0.51 -2.34; O -1.60 -2.14 -1.73; In 2.48 -1.06 1.71; O -0.32 3.11 -0.63; O 3.08 -1.00 -0.28; O 0.36 2.57 2.21; O 1.41 1.70 -2.68; Zn -0.20 -2.64 2.26; In -0.69 -0.93 -3.29"}, "cell's_gap_eV": {"r²SCAN": 0.87, "HSE06": 1.89, "DD-PBE0": 2.52, "HISS": 2.82, "HSE06, relaxed": 1.94}, "calculated_static_permittivity_in_the_correction": 15.4, "charges": [{"charge": "+2", "starting_structures": "23, of which 23 went to another place or bonding", "has_settled_at_another_O_site": {"its_metals_(and_how_many_O_each_has)": "In at 2.07 Å (6 O), In at 2.07 Å (5 O), In at 2.11 Å (6 O)", "Bader_charge_e": -1.24, "electron's_potential_energy_over_the_mean_at_O_eV": 0.33}, "from_the_chosen_site_Å": 3.25, "film's_change": {"furthest_move": "O by 2.78 Å", "move_over_0.5_Å": "3 O and 2 In", "bonds_broken": "3 In–O and 1 Zn–O", "bonds_made": "6 In–O and 1 Zn–O"}, "atoms_within_3.5_Å_xyz": "O -0.80 -1.41 0.53; In 1.49 -1.31 -0.11; O 1.98 0.81 -0.09; In -0.98 0.08 2.03; In -1.91 1.68 -1.01; O -1.97 -0.26 -1.93; O -2.57 0.86 0.77; O 1.62 -0.59 2.28; O -0.37 3.04 -0.14; O -0.04 1.87 2.62; O 1.01 -2.55 -1.70; In 2.11 1.43 1.99; In -2.73 -1.80 -0.67", "formation_energy_eV": {"r²SCAN": 1.34, "HSE06": 1.43, "DD-PBE0": 2.01, "HISS": 2.48, "HSE06, relaxed": 1.51}, "of_which_the_images'_correction_in_r²SCAN_eV": 0.33}, {"charge": "+1", "starting_structures": "5, of which 4 gave electrons to the conduction band", "trapped_electrons": {"of_the_highest_filled_level": "In with 4 O has 24% (and gains 0.44 e)"}, "film's_change": {"furthest_move": "O by 1.24 Å", "move_over_0.5_Å": "2 O and 2 In", "bonds_broken": "3 In–O", "bonds_made": "3 In–O"}, "trapped_electrons'_Kohn–Sham_level_eV": {"r²SCAN": -0.13, "HSE06": -0.48, "DD-PBE0": -1.06, "HISS": -0.88, "HSE06, relaxed": -0.58}, "formation_energy_eV": {"r²SCAN": 3.25, "HSE06": 3.18, "DD-PBE0": 3.49, "HISS": 3.93, "HSE06, relaxed": 3.21}, "of_which_the_images'_correction_in_r²SCAN_eV": 0.11}, {"charge": "0", "starting_structures": "38, of which 9 gave electrons to the conduction band", "trapped_electrons": {"of_the_highest_filled_level": "In with 3 O has 29% (and gains 0.88 e), In with 5 O has 5% (and gains 0.16 e)", "closest_of_those_metals": "In–In at 3.01 Å, against 2.98 in the perfect film"}, "film's_change": {"furthest_move": "O by 1.26 Å", "move_over_0.5_Å": "1 O and 2 In", "bonds_broken": "3 In–O", "bonds_made": "3 In–O"}, "atoms_within_3.5_Å_xyz": "In -0.53 0.59 1.72; In -2.38 -0.37 -0.45; In 2.09 0.31 -1.37; O 1.00 -1.32 -2.13; O -1.66 0.67 -2.09; O 1.25 -2.57 0.77; O 0.62 -0.87 2.81; In 0.15 -2.92 -0.96; O -1.67 -2.05 -1.66; O -0.21 3.10 -0.57; O -2.59 -1.19 1.48; In 2.55 -1.09 1.71; O 3.22 -0.98 -0.28; In -0.71 -0.85 -3.20; O 0.39 2.58 2.21", "trapped_electrons'_Kohn–Sham_level_eV": {"r²SCAN": -0.2, "HSE06": -0.61, "DD-PBE0": -1.2, "HISS": -1.0, "HSE06, relaxed": -0.73}, "formation_energy_eV": {"r²SCAN": 3.35, "HSE06": 3.08, "DD-PBE0": 3.11, "HISS": 3.48, "HSE06, relaxed": 3.08}}], "level_(+2/0)_from_the_conduction_edge_eV": {"r²SCAN": 1.01, "HSE06": 0.83, "DD-PBE0": 0.55, "HISS": 0.5, "HSE06, relaxed": 0.79}, "stable_charge_at_the_conduction_edge,_before_any_hop": {"r²SCAN": "+2", "HSE06": "+2", "DD-PBE0": "+2", "HISS": "+2", "HSE06, relaxed": "+2"}, "those_methods_agree_on_it": true, "levels_with_every_charge_at_the_chosen_site_eV": {"(+1/0)": {"r²SCAN": 0.1, "HSE06": -0.1, "DD-PBE0": -0.38, "HISS": -0.45, "HSE06, relaxed": -0.12}}, "notes": ["At charge +1, in r²SCAN, HSE06 and relaxed HSE06, the highest filled level lies over the conduction edge or within 0.6 eV of it, so in a larger cell the band may take its electrons.", "At charge 0, in r²SCAN, the highest filled level lies over the conduction edge or within 0.3 eV of it, so in a larger cell the band may take its electrons.", "At charge 0, r²SCAN's search found a way under 0.2 eV high on which it gives electrons to the conduction band."], "note_on_the_runs": "A run of rough relaxations has up to four, with the time of all and the steps of the longest.", "run_times": ["rough r²SCAN relaxations of a search, in our DFT code, 40 runs (173 to 174 atoms): 54 to 872 s each on 8 vCPUs (AMD EPYC, Intel Xeon).", "relaxations with a learned potential, and not DFT (173 atoms): 7 s on one shared H100.", "r²SCAN relaxation and single point, in our DFT code, 5 runs (173 to 174 atoms): 174 to 525 s each on 8 vCPUs (AMD EPYC).", "single points in HSE06, DD-PBE0, HISS, with the search for lower states, in our DFT code, 4 runs (173 to 174 atoms): 37 to 140 s each on one H200.", "HSE06 relaxation and single point, in our DFT code, 4 runs (173 to 174 atoms): 20 to 59 s each on one H200.", "rough r²SCAN relaxations of a search, in our DFT code, 3 runs (173 atoms): 380 to 465 s each on 4 vCPUs (AMD EPYC, Intel Xeon).", "the molecule O₂ in each method, in our DFT code (2 atoms): 76 s on one H200.", "r²SCAN force constants by finite differences, in our DFT code (174 atoms): 223 s on 8 vCPUs (AMD EPYC).", "rough r²SCAN relaxations of a search, in our DFT code (174 atoms): 17 s on one H200.", "r²SCAN relaxation and single point, in our DFT code (174 atoms): 19 s on one H200.", "single points in r²SCAN, HSE06, DD-PBE0, HISS, with the search for lower states, in our DFT code (174 atoms): 143 s on one H200.", "single points in HSE06, with the search for lower states, in our DFT code (174 atoms): 45 s on one H200."]}